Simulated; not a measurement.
{"formula": "CoInF6", "space_group": "P-1", "property": "electronic permittivity and Born charges", "method": {"name": "HSE06 perturbation theory, with the ions held, on the structure from r²SCAN+U (U = 2.3 eV on Co), in its magnetic order", "program": "dft", "known_error": "In our tests of HSE06 on 15 magnetic insulators, beside four in which it gave no value or didn't finish, the electronic permittivity was typically 6% from the measured one, and no crystal's mean error was much over 10%, except in two compounds of Eu, whose values were 20 and 51% too high."}, "notes": ["The indices and the reflectance, at normal incidence, hold well below the gap and above the vibrations, and the polarisability is by Clausius and Mossotti's relation. A single permittivity is a mean over directions, and the single index and the reflectance follow from the mean electronic permittivity. The principal indices are listed lowest first, and the birefringence is their spread.", "Tensors have x along a and y in the plane of a and b, and a Born tensor is that of the atom at its site's listed position, with a row for each direction of the field. An element's sites are numbered in the structure's order.", "The structure's stability wasn't tested in HSE06.", "The remaining notes are on the crystal's structure and ground state.", "In our tests on five chlorides and bromides, the gap in r²SCAN with a U was up to 1.5 eV too narrow. We have tested no fluoride, whose gap may be several eV too narrow.", "r²SCAN+U can choose the wrong magnetic order, or give one to a crystal that really has none.", "With a U, an order of the d orbitals can distort a crystal far more than it really does."], "structure": {"cell": {"a": 5.057, "b": 5.074, "c": 5.489, "alpha": 63.19, "beta": 62.9, "gamma": 60.79}, "sites": [["Co", "1a", 0, 0, 0], ["In", "1h", 0.5, 0.5, 0.5], ["F", "2i", 0.1019, 0.3712, 0.763], ["F", "2i", 0.2325, 0.8929, 0.2428], ["F", "2i", 0.3776, 0.7639, 0.7572]], "relaxed_in": "r²SCAN+U (U = 2.3 eV on Co)", "starting_structure": "a calculated one, made by putting other elements into a structure from the Materials Project or the Crystallography Open Database and relaxing it with the learned potential PET-OMat"}, "values": {"electronic_permittivity": 2.48, "refractive_index": 1.57, "principal_refractive_indices": [1.556, 1.571, 1.593], "birefringence": 0.037, "reflectance_below_the_gap": 0.05, "electronic_polarisability_Å3_per_formula_unit": 8.23, "electronic_permittivity_tensor": [[2.47, 0.01, 0.02], [0.01, 2.43, -0.02], [0.02, -0.02, 2.53]], "born_charges_e": [{"site": "Co", "mean": 3.45, "tensor": [[3.49, 0.42, 0.07], [-0.32, 3.31, -0.1], [0.07, -0.09, 3.56]]}, {"site": "In", "mean": 3.57, "tensor": [[3.51, -0.45, 0.01], [0.42, 3.45, -0.04], [0.02, -0.03, 3.74]]}, {"site": "F1", "mean": -1.18, "tensor": [[-1.29, -0.4, 0.57], [-0.42, -1.02, 0.43], [0.56, 0.41, -1.21]]}, {"site": "F2", "mean": -1.19, "tensor": [[-1.47, 0.31, -0.68], [0.29, -0.87, 0.29], [-0.66, 0.3, -1.23]]}, {"site": "F3", "mean": -1.15, "tensor": [[-0.74, 0.11, 0.07], [0.07, -1.49, -0.65], [0.06, -0.65, -1.21]]}]}, "ground_state": {"method": "r²SCAN+U", "program": "dft", "energy_above_hull_meV_per_atom": 9, "magnetic_order": "antiferromagnetic"}, "notes_on_the_results": {"notes": ["The remaining notes are on the crystal's structure and ground state.", "The crystal's relaxation began in space group R-3 with 8 atoms in the primitive cell, and didn't keep that symmetry."]}, "run_times": {"this_property": ["HSE06 single point (16 atoms, 24 k-points, spin-polarised): 8.0 min on 16 vCPUs (AMD EPYC).", "HSE06 DFPT permittivity and Born charges with their ground state (16 atoms, 24 k-points, further k-points of its own for the field's response, spin-polarised): 4.1 min on 32 vCPUs (AMD EPYC).", "Together these used 4.3 vCPU-hours."]}}